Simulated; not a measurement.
{"formula": "ZrV4S8", "space_group": "P6_3/mmc", "property": "band gap and magnetic moments under pressure", "method": {"name": "r²SCAN, from cells of slightly less and more volume with the shape and atoms relaxed, at 0 K", "program": "dft", "known_error": "In our tests of r²SCAN on nine mostly stiff crystals without moments, the gap's dE/d ln V was on average 1.0 eV from the measured one and its dE/dP 7 meV per GPa, though a soft crystal's error per GPa can be many times that, and those tests say nothing of a magnet's slopes."}, "notes": ["The remaining notes are on the crystal's structure and ground state.", "A non-collinear magnetic order, of which none was calculated, may be lower.", "r²SCAN can choose the wrong magnetic order, or give one to a crystal that really has none."], "caution": "Some of these results are doubtful; see the notes after them.", "values": {"gap_slope_with_pressure_meV_per_GPa": -17.2, "gap_slope_with_log_volume_eV": 1.16, "least_direct_gap_slope_with_log_volume_eV": 0.94, "log_moment_slope_with_log_volume": 6.08, "hydrostatic_bulk_modulus_GPa": 67.4}, "structure": {"cell": {"a": 6.509, "c": 12.609}, "sites": [["Zr", "2a", 0, 0, 0], ["V", "2b", 0, 0, 0.25], ["V", "6h", 0.4919, 0.9838, 0.25], ["S", "4f", "1/3", "2/3", 0.131], ["S", "12k", 0.1686, 0.3372, 0.6345]], "relaxed_in": "r²SCAN", "starting_structure": "a guess, made by putting other elements into a known structure and scaling its cell"}, "ground_state": {"method": "r²SCAN", "program": "dft", "energy_above_hull_meV_per_atom": 106, "band_gap_eV": 0.28, "magnetic_order": "antiferromagnetic"}, "notes_on_the_results": {"notes": ["With 1% less and more volume (steps of 0.01 in ln V), and the shape and atoms relaxed, in the same magnetic order, the pressure changes by +0.69 and −0.66 GPa, which is a bulk modulus of 67.4 GPa. Each 1% of volume changes a by 0.36% and c by 0.28%.", "The r²SCAN gap changes by −12 meV when squeezed and by +11 meV when stretched, so dE/d ln V is 1.16 eV and dE/dP is −17.2 meV per GPa.", "The least direct gap changes by −10 meV when squeezed and by +9 meV when stretched, so its dE/d ln V is 0.94 eV and its dE/dP is −14.0 meV per GPa.", "The integral of the spin density's size, which is 0.36 μB per atom, changes by −6.30% when squeezed and by +5.87% when stretched, so d ln m/d ln V is 6.08.", "A slope of under 1 eV in the volume is within the method's error, so even its sign is unsure.", "The remaining notes are on the crystal's structure and ground state.", "In its magnetic order, a distortion shifts atoms by up to 0.01 Å, which is averaged out in the structure that is given.", "Calculated moments can open a gap as narrow as this crystal's in one that is really a metal, as r²SCAN's do in TaSe₂, though a real gap may also be wider."]}, "run_times": {"this_property": ["r²SCAN relaxation in a fixed cell, 6 runs (52 atoms, 54 k-points, spin-polarised): from 1.9 min (1 step) to 4.9 min (4 steps) on 16 vCPUs (AMD EPYC), summing to 23 min.", "r²SCAN single point with band energies, 3 runs (52 atoms, 54 k-points, spin-polarised): from 2.5 min (bands at 37 k-points) to 4.0 min (bands at 56 k-points) on 16 vCPUs (AMD EPYC), summing to 9.1 min.", "Together these used 8.5 vCPU-hours."]}}